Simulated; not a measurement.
{"material": "amorphous SiO₂/largely crystalline HfO₂ with an oxide layer of 50% Ca and 50% Sm", "family": "dipole layers between amorphous silica and largely crystalline hafnia", "design": {"dopant": "Sm", "codopant": "Ca", "share": 50}, "added_cations_1e14_per_cm2": {"Ca": 3.63, "Sm": 3.63}, "method": "Learned potentials made this structure. NEP89 quenched the two films, and PET-MAD relaxed them, and then, with every mass set to 25 u, melted the middle of the stack at 5000 K, held it at 3200 K for 4.5 ps, cooled it to 1400 K in 9 ps and then to 100 K, and relaxed it. r²SCAN in our DFT code at 500 eV (PAW, Γ point, dipole correction) then relaxed it for up to 12 steps, towards 0.12 eV/Å. Atoms tagged 0 stayed where the potentials put them, and those tagged 2 moved as one body. The undoped stacks' and crystalline oxides' values were calculated beforehand in our DFT code, with the same PAW files. A threshold shift is the vacuum step of a blank, which is the same stack with a layer of HfO₂, less this stack's. The learned potential is poor for open 4f shells, so it melted Y in place of Sm, and only the DFT relaxation tells the two apart. There Sm is trivalent, with its 4f electrons held in the core, so their levels are left out of the gap.", "check_against_measurements": "This method missed its check: for six elements, differences between mean shifts were 0.32 V off, where 0.25 was allowed and predicting no change gives 0.44. That supports a large change's direction, and not its size. The other quantities are unchecked. No measured shift was compared for Ca. No measured shift was compared for Sm.", "limits": "There is no silicon channel, gate metal or fixed charge, and the layer was put at the interface by hand. The potentials have no explicit long-range electrostatics. PET-MAD's energies favour large dipoles more than r²SCAN's do, so it probably exaggerates differences between layers. The slab's free faces can set its gap. The melt's height is fixed by an assumed volume for each oxide, which the added thickness mostly repeats.", "note": "This is one small glass. Its step scatters from glass to glass by 0.6 to 1.2 V, depending on the layer, so only the mean of many is a prediction. A state's shares are as our DFT code divides it among the atoms, and another division would give other shares.", "caution": "Some of these results are doubtful; see the notes after them.", "zero_of_the_shifts": "The blank only adds HfO₂ to HfO₂, which should shift nothing, yet its vacuum step lies 0.26 ± 0.05 V from that of the stack with no layer, for an unknown cause. So the zero of these shifts is unsure by about that much, and those from the blank were mostly more negative than the measured ones.", "threshold_shift_of_all_cells_V": {"mean": -0.645, "standard_error": 0.078, "cells": 128, "mean_from_the_stack_with_no_layer": -0.38}, "r2SCAN": {"vacuum_step_hafnia_less_silica_eV": -0.07, "slab_gap_eV": 3.73, "highest_filled_state_shares": {"O": 0.96, "Si": 0.0, "Hf": 0.04, "Sm": 0.0, "Ca": 0.0}, "lowest_empty_state_shares": {"O": 0.57, "Si": 0.03, "Hf": 0.27, "Sm": 0.05, "Ca": 0.09}, "threshold_shift_V": -0.898, "largest_force_left_eV_per_angstrom": 0.068, "dopants": {"Ca": {"effective_coordination_number": 4.78, "oxygen_bond_angstrom": 2.386, "share_of_its_oxygens_on_Si": 0.29, "share_of_its_oxygens_on_Hf": 0.81}, "Sm": {"effective_coordination_number": 5.6, "oxygen_bond_angstrom": 2.325, "share_of_its_oxygens_on_Si": 0.41, "share_of_its_oxygens_on_Hf": 0.68}}, "Si_O_Si_bridges": 43, "oxygens_on_one_Si": 11, "O_O_bonds": 0}, "structure_from_the_learned_potentials": {"cell_angstrom": [10.5, 10.5, 29.0], "elements": "O O O Si O O Si O O Si Si Si O O Si Si O Si O Si O Si Si Si O O Si O Si O O O Si Si O O Si O O Si O O Si O O O O O O O O O O Si O Si Si O O Si O O O O O O O O Si O O O O Hf Hf O O O O O O O O Hf Hf O O Hf O O O Hf O O O O Hf Hf O O O O Hf O Hf O O O Hf O Hf Hf O O O O O Hf Hf Hf O O O Hf Hf O O Hf O Hf O O O Hf O Hf O O O O Hf O Hf O O O O Sm Sm Ca Sm O O O Ca Ca Ca O O Sm O O", "tags": "011011110011110001000010000011011101011110111101000011001110011110001010212112212221211212111111112222111222212212111221122122111222221121122211111111111111111111", "positions_angstrom": [[9.99, 1.163, 5.383], [7.67, 1.613, 13.824], [6.064, 10.076, 13.321], [6.334, 0.602, 7.173], [10.373, 8.487, 9.365], [4.936, 4.776, 11.288], [3.423, 4.563, 11.875], [9.855, 8.862, 12.148], [8.33, 4.993, 7.875], [7.31, 4.896, 9.139], [0.208, 1.734, 9.298], [4.454, 8.649, 9.852], [8.205, 9.109, 10.448], [8.234, 4.021, 10.133], [10.016, 8.405, 7.763], [2.273, 7.023, 6.993], [2.165, 5.665, 6.095], [5.526, 6.268, 10.995], [5.89, 4.426, 8.459], [10.462, 2.546, 6.172], [2.137, 4.033, 8.164], [7.879, 7.685, 5.949], [2.497, 6.034, 14.456], [8.198, 4.75, 6.258], [9.816, 9.944, 7.262], [5.176, 10.099, 6.621], [4.969, 8.501, 6.843], [7.59, 0.715, 6.154], [6.592, 1.015, 12.755], [6.838, 6.208, 9.985], [8.616, 7.689, 7.387], [3.385, 5.597, 13.149], [9.831, 4.444, 10.451], [10.007, 9.542, 10.621], [2.608, 6.528, 8.518], [3.044, 3.138, 12.493], [9.007, 10.452, 5.938], [0.04, 2.977, 10.382], [2.408, 4.953, 10.697], [7.033, 10.178, 10.14], [3.414, 0.811, 11.396], [3.49, 7.952, 6.398], [5.912, 10.056, 14.945], [6.222, 6.898, 12.271], [9.752, 0.551, 9.889], [5.312, 2.01, 12.728], [8.546, 9.016, 5.186], [9.582, 5.21, 11.861], [6.987, 0.029, 8.538], [0.841, 7.789, 7.042], [8.214, 6.169, 5.416], [1.482, 3.083, 5.811], [5.603, 9.525, 10.558], [3.721, 1.664, 12.734], [6.249, 7.796, 6.105], [5.566, 3.624, 7.06], [1.849, 5.247, 9.214], [4.29, 7.233, 10.625], [1.115, 10.035, 11.247], [2.477, 4.132, 6.579], [10.492, 2.224, 7.755], [9.11, 3.357, 15.393], [7.182, 0.905, 11.236], [1.755, 1.229, 9.352], [3.088, 9.448, 9.645], [5.664, 2.043, 7.373], [4.088, 3.887, 6.432], [4.992, 8.235, 8.432], [2.338, 0.156, 10.408], [6.736, 4.058, 6.012], [0.222, 5.385, 9.439], [9.41, 3.754, 5.828], [3.656, 0.505, 21.8], [0.388, 10.201, 17.045], [2.244, 5.762, 22.285], [2.976, 2.669, 17.044], [2.477, 5.654, 20.054], [8.865, 2.263, 23.765], [8.867, 9.259, 23.766], [7.467, 5.979, 20.001], [1.129, 0.512, 22.0], [6.38, 4.013, 22.0], [0.807, 9.263, 23.812], [3.837, 8.139, 16.918], [10.16, 0.511, 23.392], [1.552, 4.968, 15.241], [10.214, 6.366, 19.663], [2.245, 9.262, 22.286], [5.053, 7.947, 18.548], [8.866, 5.764, 23.767], [0.131, 8.539, 18.335], [2.681, 3.801, 18.917], [0.774, 3.924, 18.215], [9.503, 1.155, 16.998], [10.045, 8.838, 15.652], [7.085, 3.287, 17.122], [1.426, 7.396, 19.549], [7.85, 1.58, 16.07], [8.908, 7.506, 21.808], [3.615, 9.26, 23.758], [8.908, 0.507, 21.809], [0.806, 2.263, 23.813], [8.172, 8.034, 15.948], [7.384, 9.156, 20.215], [7.761, 4.86, 16.07], [6.381, 0.514, 22.0], [3.655, 4.009, 21.802], [1.127, 4.012, 21.997], [4.908, 7.512, 23.387], [1.517, 7.286, 14.184], [7.496, 9.263, 22.293], [2.243, 2.263, 22.285], [7.762, 8.456, 17.906], [6.054, 2.262, 23.814], [4.737, 4.0, 18.946], [5.172, 0.843, 19.595], [7.575, 2.643, 20.072], [4.908, 0.511, 23.386], [10.16, 4.011, 23.391], [3.171, 0.844, 16.164], [2.476, 2.237, 20.089], [1.13, 7.511, 21.999], [6.381, 7.514, 22.002], [6.146, 2.491, 18.848], [4.908, 4.012, 23.386], [6.055, 5.762, 23.814], [1.804, 0.551, 18.114], [6.208, 9.679, 18.669], [7.442, 10.004, 15.559], [7.495, 2.263, 22.292], [3.613, 2.26, 23.756], [3.615, 5.763, 23.757], [0.808, 5.761, 23.812], [10.16, 7.511, 23.391], [2.328, 9.157, 20.154], [8.57, 7.546, 19.593], [3.657, 7.508, 21.801], [6.944, 4.723, 14.307], [4.153, 10.117, 17.685], [8.905, 4.01, 21.809], [7.496, 5.763, 22.294], [6.055, 9.264, 23.813], [3.184, 0.385, 19.559], [7.848, 7.484, 14.092], [9.242, 6.233, 16.465], [5.252, 0.889, 15.558], [2.368, 7.027, 17.817], [0.723, 7.047, 16.307], [0.733, 3.092, 16.228], [9.414, 4.149, 19.685], [5.689, 6.566, 14.344], [6.651, 6.506, 16.311], [5.188, 8.674, 15.365], [6.903, 0.844, 17.755], [1.035, 9.48, 13.69], [8.47, 3.597, 13.171], [5.007, 6.14, 19.972], [3.137, 0.89, 14.004], [2.258, 9.234, 16.148], [8.423, 7.295, 12.038], [1.167, 1.006, 15.574], [3.69, 6.534, 15.482]]}, "structure_after_r2SCAN": {"cell_angstrom": [10.5, 10.5, 29.0], "elements": "O O O Si O O Si O O Si Si Si O O Si Si O Si O Si O Si Si Si O O Si O Si O O O Si Si O O Si O O Si O O Si O O O O O O O O O O Si O Si Si O O Si O O O O O O O O Si O O O O Hf Hf O O O O O O O O Hf Hf O O Hf O O O Hf O O O O Hf Hf O O O O Hf O Hf O O O Hf O Hf Hf O O O O O Hf Hf Hf O O O Hf Hf O O Hf O Hf O O O Hf O Hf O O O O Hf O Hf O O O O Sm Sm Ca Sm O O O Ca Ca Ca O O Sm O O", "tags": "011011110011110001000010000011011101011110111101000011001110011110001010212112212221211212111111112222111222212212111221122122111222221121122211111111111111111111", "positions_angstrom": [[9.99, 1.163, 5.383], [7.734, 1.629, 13.796], [6.125, 10.106, 13.325], [6.334, 0.602, 7.173], [10.39, 8.499, 9.361], [4.975, 4.816, 11.258], [3.469, 4.597, 11.853], [9.865, 9.009, 12.169], [8.33, 4.993, 7.875], [7.31, 4.896, 9.139], [0.248, 1.747, 9.287], [4.475, 8.672, 9.853], [8.244, 9.134, 10.42], [8.252, 4.057, 10.146], [10.016, 8.405, 7.763], [2.273, 7.023, 6.993], [2.165, 5.665, 6.095], [5.556, 6.314, 10.966], [5.89, 4.426, 8.459], [10.462, 2.546, 6.172], [2.137, 4.033, 8.164], [7.879, 7.685, 5.949], [2.497, 6.111, 14.37], [8.198, 4.75, 6.258], [9.816, 9.944, 7.262], [5.176, 10.099, 6.621], [4.969, 8.501, 6.843], [7.59, 0.715, 6.154], [6.652, 1.035, 12.738], [6.842, 6.236, 9.928], [8.616, 7.689, 7.387], [3.432, 5.661, 13.102], [9.863, 4.44, 10.445], [10.037, 9.585, 10.608], [2.608, 6.528, 8.518], [3.112, 3.177, 12.491], [9.007, 10.452, 5.938], [0.071, 2.984, 10.363], [2.425, 4.952, 10.687], [7.058, 10.184, 10.138], [3.447, 0.85, 11.392], [3.49, 7.952, 6.398], [6.011, 10.099, 14.956], [6.271, 6.962, 12.217], [9.784, 0.578, 9.87], [5.382, 2.042, 12.684], [8.546, 9.016, 5.186], [9.686, 5.163, 11.874], [6.987, 0.029, 8.538], [0.841, 7.789, 7.042], [8.214, 6.169, 5.416], [1.482, 3.083, 5.811], [5.631, 9.53, 10.561], [3.793, 1.703, 12.724], [6.249, 7.796, 6.105], [5.566, 3.624, 7.06], [1.855, 5.249, 9.212], [4.293, 7.262, 10.627], [1.156, 10.052, 11.204], [2.477, 4.132, 6.579], [10.492, 2.224, 7.755], [9.14, 3.372, 15.382], [7.222, 0.921, 11.21], [1.797, 1.262, 9.333], [3.132, 9.498, 9.621], [5.664, 2.043, 7.373], [4.088, 3.887, 6.432], [4.992, 8.235, 8.432], [2.381, 0.194, 10.396], [6.736, 4.058, 6.012], [0.228, 5.394, 9.421], [9.41, 3.754, 5.828], [3.867, 0.587, 21.822], [0.503, 10.234, 17.097], [2.454, 5.844, 22.307], [3.138, 2.696, 17.055], [2.663, 5.713, 20.102], [9.075, 2.345, 23.787], [9.077, 9.341, 23.788], [7.679, 6.072, 20.007], [1.339, 0.594, 22.022], [6.59, 4.095, 22.022], [1.017, 9.345, 23.834], [3.952, 8.219, 16.981], [10.371, 0.593, 23.414], [1.599, 4.994, 15.13], [10.408, 6.41, 19.705], [2.455, 9.344, 22.308], [5.207, 8.033, 18.591], [9.076, 5.845, 23.789], [0.254, 8.587, 18.425], [2.858, 3.895, 18.95], [0.96, 4.059, 18.225], [9.623, 1.204, 16.968], [10.126, 8.867, 15.719], [7.154, 3.314, 17.115], [1.603, 7.457, 19.636], [7.933, 1.607, 16.08], [9.118, 7.588, 21.83], [3.825, 9.341, 23.78], [9.119, 0.589, 21.831], [1.017, 2.345, 23.835], [8.259, 8.054, 15.973], [7.589, 9.24, 20.232], [7.811, 4.891, 16.071], [6.591, 0.596, 22.022], [3.866, 4.091, 21.824], [1.338, 4.094, 22.019], [5.118, 7.594, 23.409], [1.506, 7.342, 14.08], [7.707, 9.345, 22.315], [2.453, 2.345, 22.307], [7.899, 8.502, 17.922], [6.265, 2.344, 23.836], [4.9, 4.067, 18.948], [5.319, 0.895, 19.608], [7.737, 2.721, 20.066], [5.118, 0.593, 23.408], [10.371, 4.093, 23.413], [3.289, 0.898, 16.182], [2.646, 2.325, 20.099], [1.34, 7.593, 22.021], [6.592, 7.595, 22.024], [6.296, 2.538, 18.869], [5.118, 4.093, 23.408], [6.265, 5.843, 23.836], [1.914, 0.632, 18.133], [6.38, 9.728, 18.724], [7.541, 10.033, 15.557], [7.705, 2.345, 22.314], [3.824, 2.342, 23.778], [3.826, 5.845, 23.779], [1.018, 5.843, 23.834], [10.371, 7.593, 23.413], [2.502, 9.243, 20.176], [8.788, 7.638, 19.605], [3.868, 7.589, 21.823], [7.04, 4.768, 14.283], [4.258, 10.183, 17.692], [9.116, 4.092, 21.831], [7.706, 5.844, 22.316], [6.265, 9.346, 23.835], [3.324, 0.467, 19.573], [7.882, 7.547, 14.115], [9.299, 6.239, 16.475], [5.382, 0.947, 15.568], [2.562, 7.082, 17.926], [0.873, 7.046, 16.386], [0.809, 3.111, 16.231], [9.582, 4.242, 19.707], [5.68, 6.596, 14.325], [6.699, 6.529, 16.337], [5.26, 8.738, 15.396], [7.063, 0.883, 17.782], [1.073, 9.544, 13.736], [8.549, 3.608, 13.19], [5.217, 6.208, 19.997], [3.249, 0.939, 14.01], [2.322, 9.234, 16.233], [8.531, 7.291, 12.052], [1.29, 0.975, 15.57], [3.612, 6.654, 15.462]]}, "notes_on_the_results": {"known_limit": "Where our DFT code holds a lanthanide's 4f shell in the core, it uses pslibrary's PAW files with an added f projector. That projector was set by agreement with VASP, so a repeat in VASP isn't wholly independent. "}, "run_times": ["melt and quench of 2 cells with the learned potential PET-MAD, 64 runs (162 atoms): 2,143 to 5,808 s each on 4 vCPUs (AMD EPYC, Intel Xeon).", "r²SCAN relaxation in our DFT code, 128 runs (162 atoms): 126 to 911 s each on 16 vCPUs (AMD EPYC, Intel Xeon).", "HSE06 single point in our DFT code, 4 runs (162 atoms): 661 to 1,191 s each on 16 vCPUs (AMD EPYC, Intel Xeon)."]}